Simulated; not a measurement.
{"formula": "FeP2O7", "space_group": "P2_1", "property": "Bader charges", "method": {"name": "r²SCAN+U (U = 2.5 eV on Fe), with Bader's analysis of the density", "program": "our DFT code", "known_error": "In our tests on over 100 crystals, our DFT code's and VASP's mean charges of an element differed by 0.01 e in the median, and by about 0.3 e at most, in perchlorates, where our DFT code's match a calculation with all the electrons."}, "notes": ["Sites are numbered by element in the order of the structure's list, and are given only where an element's atoms differ by 0.05 e or more.", "A Bader charge is not an oxidation state: in a salt it's usually smaller, and in an alloy it also counts how the atoms share the space.", "Our own script averages the atoms' charges, and gives any maximum of the density on a bond between two like atoms of a non-metal or metalloid to those atoms.", "The remaining notes are on the crystal's structure and ground state.", "In our tests on oxides, the gap in r²SCAN with a U missed measured ones by 0.5 eV on average, and was about as often too wide as too narrow.", "r²SCAN+U can choose the wrong magnetic order, or give one to a crystal that really has none."], "values": {"mean_charges_e": {"Fe": 2.09, "P": 3.9, "O": -1.41}, "charges_of_unlike_sites_e": {"O1": -1.35, "O2": -1.34, "O3": -1.43, "O4": -1.43, "O5": -1.59, "O6": -1.38, "O7": -1.38}, "mean_basin_volumes_Å3": {"Fe": 7.4, "P": 2.8, "O": 16.4}}, "structure": {"cell": {"a": 4.979, "b": 8.231, "c": 6.852, "beta": 104.73}, "sites": [["Fe", "2a", 0.2161, 0, 0.2325], ["P", "2a", 0.2598, 0.7398, 0.6143], ["P", "2a", 0.3719, 0.3139, -0.0002], ["O", "2a", 0.0234, 0.6719, 0.6931], ["O", "2a", 0.1321, 0.4335, 0.966], ["O", "2a", 0.1464, 0.8441, 0.4321], ["O", "2a", 0.2809, 0.14, 0.0094], ["O", "2a", 0.4346, 0.8601, 0.7828], ["O", "2a", 0.4506, 0.6033, 0.583], ["O", "2a", 0.464, 0.8362, 0.1566]], "relaxed_in": "r²SCAN+U (U = 2.5 eV on Fe)", "starting_structure": "a calculated one from the Alexandria database"}, "ground_state": {"method": "r²SCAN+U", "program": "our DFT code", "energy_above_hull_meV_per_atom": 96, "magnetic_order": "antiferromagnetic"}, "notes_on_the_results": {"notes": ["The basins leave out 6% of the cell, where the density is under 0.001 electrons per bohr³."]}, "run_times": {"this_property": ["Our DFT code, r²SCAN+U single point with Bader charges (20 atoms, 144 k-points, spin-polarised): 81 s on 16 vCPUs (AMD EPYC)."]}}